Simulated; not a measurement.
{"formula": "YSc4Zr", "space_group": "Amm2", "property": "orbital make-up of the electronic states", "method": {"name": "r²SCAN, with Löwdin's projections of the states", "program": "our DFT code", "known_error": "In our tests on 61 crystals, our DFT code and VASP agreed within 0.05 eV on a centre and 1 point on a share nine times in ten, but another choice of orbitals often changes a share by 10 to 60% of itself, and typically moves a centre by 0.1 eV, or by 0.3 for an early metal's d and 0.7 for a metal's p."}, "notes": ["Our DFT code projects the states on free atoms' orbitals, made orthogonal by Löwdin's method, and our own script averages over energy, so counts and shares are approximate.", "A shell's centre is the mean energy of the middle 80% of its filled states, over all its element's atoms, and its marks are the means around their 10% and 90% points. Its count includes its share of the bonds, so a formally empty shell has one too.", "Energies are from the Fermi level, and states are counted down to −17 eV. A shell may have gaps between its marks, so its centre is a mean and needn't be a level. Weight in a distant band can pull a mark far out, and the centre too.", "Densities of states are of both spins, and are converged to about 5%, except beside narrow peaks and in dips. Those at the Fermi level are averaged over about 0.1 eV, so beside a steep edge they take in its tail.", "The rest of the states lies in shells that aren't named, such as most elements' outer s, or in no orbital, as between the atoms. Most metals' empty p shells aren't projected on, so their neighbours' counts and shares take in part of that weight.", "The d shells of Y and Sc are wide enough to take in part of the neighbours' states, so their weight in the filled states and at the Fermi level can be too high.", "The remaining notes are on the crystal's structure and ground state.", "r²SCAN can give a metal moments that are too large, or that the real one lacks, and can choose the wrong order."], "structure": {"cell": {"a": 5.285, "b": 3.342, "c": 17.525}, "sites": [["Y", "2a", 0, 0, 0], ["Sc", "2a", 0, 0, 0.3293], ["Sc", "2a", 0, 0, 0.6727], ["Sc", "2b", 0.5, 0, 0.1161], ["Sc", "2b", 0.5, 0, 0.4371], ["Zr", "2b", 0.5, 0, 0.7783]], "relaxed_in": "r²SCAN", "starting_structure": "a calculated one from the Alexandria database"}, "values": {"filled_shells": {"Y 4d": {"electrons_per_atom": 2.4, "centre_eV": -1.07, "lower_mark_eV": -2.3, "upper_mark_eV": -0.2}, "Sc 3d": {"electrons_per_atom": 1.8, "centre_eV": -0.89, "lower_mark_eV": -2.0, "upper_mark_eV": -0.2}, "Zr 4d": {"electrons_per_atom": 3.2, "centre_eV": -0.97, "lower_mark_eV": -2.1, "upper_mark_eV": -0.2}}, "states_at_the_fermi_level_per_eV_per_atom": 1.16, "mean_states_per_eV_per_atom_in_ranges_from_the_fermi_level": {"−1.5 to 0 eV": 1.27, "−0.3 to 0 eV": 1.31, "0 to 0.3 eV": 1.24, "0 to 1.5 eV": 1.52}, "shares_at_the_fermi_level_percent": {"Sc 3d": 58, "Zr 4d": 16, "Y 4d": 13, "the rest": 14}, "states_at_the_fermi_level_per_eV_per_atom_of_its_element": {"Y 4d": 0.89, "Sc 3d": 1.0, "Zr 4d": 1.11}}, "ground_state": {"method": "r²SCAN", "program": "our DFT code", "energy_above_hull_meV_per_atom": 46, "magnetic_order": "antiferromagnetic"}, "notes_on_the_results": {"notes": ["Within 1.5 eV of the Fermi level the density of states, per eV and atom and averaged over about 0.1 eV, is highest (2.35) at +1.45 eV. Within 1.5 eV of the Fermi level it is lowest (0.87) at the lower end of that range."]}, "run_times": {"this_property": ["Our DFT code, r²SCAN single point with density of states (12 atoms, 11×11×11 k-mesh, 20×20×20 k-mesh for the density of states, spin-polarised): 9.2 min on 16 vCPUs (AMD EPYC)."]}}